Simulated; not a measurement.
{"formula": "LaInS3", "space_group": "Pnma", "property": "point defect", "of": {"defect": "Mg on La's site"}, "method": {"name": "HSE06 supercell at one k-point, with the atoms held where r²SCAN left them after a search in PBEsol, and corrected for its size", "program": "VASP 6.6.1, with our DFT code for the band gap and the permittivities, and pydefect 0.10.1 for the correction"}, "notes": ["Charges from +1 to −1 were calculated, in a supercell of 80 atoms whose images lie 11.4 Å apart. There, at one mean-value k-point, away from Γ, VASP relaxed nine defect structures with PBEsol, and then, with r²SCAN, the best at each charge that the defect held. A relaxation stops, often at its first step in the second functional, once it is predicted to gain under 4 meV more in the first or 8 meV in the second, and that gain is counted. One that runs out of steps may have up to 50 meV left. The size correction (after Kumagai and Oba) uses a static permittivity of 24 to 25 by axis.", "This Mg has no valence electron left to give once the defect's charge is −1, so at +1 the further holes are on the host's atoms. Only the nearest neighbours are listed, so longer bonds may be left out.", "The remaining notes are on the crystal's structure and ground state.", "The gap in r²SCAN is typically 20 to 30% too narrow, by our tests."], "caution": "Some of these results are doubtful; see the notes after them.", "structure": {"cell": {"a": 8.061, "b": 4.034, "c": 13.656}, "sites": [["La", "4c", 0.0942, 0.25, 0.1692], ["In", "4c", 0.3387, 0.25, 0.9414], ["S", "4c", 0.1824, 0.25, 0.783], ["S", "4c", 0.3491, 0.25, 0.5118], ["S", "4c", 0.4756, 0.25, 0.1151]], "relaxed_in": "r²SCAN", "starting_structure": "a calculated one from the Open Quantum Materials Database"}, "values": {"host_band_gap_eV": 1.79, "stable_charges": null, "transition_levels": [{"charges": "+1/-1", "above_valence_band_eV": null, "below_conduction_band_eV": null}]}, "ground_state": {"method": "r²SCAN", "program": "our DFT code", "energy_above_hull_meV_per_atom": 20, "magnetic_order": "none"}, "notes_on_the_results": {"notes": ["VASP then ran HSE06 on two of the defect's structures and on the perfect cell, with the atoms held. Those are the states that were stable in r²SCAN or might become so, and the hybrid hasn't tested any other charge. The valence-band top is the perfect cell's highest level, moved by r²SCAN's step from its k-point to the true top, and the gap of 1.8 eV is HSE06's by our DFT code.", "As the Fermi level rises through the gap, the defect's charge seems to go from +1 to −1. (+1/−1) isn't settled: at a charge of 0, its electron might trap itself in so polar a crystal, and no distortion that would trap it was calculated. Whatever that state's energy, the charges +1 and −1 cross 0.92 eV above the valence-band top and 0.87 eV below the conduction-band bottom, so the donor level is at least that deep. The charge of −1 may not be stable at all, since the state at a charge of 0 may lie lower.", "Counting from the valence-band top, the study from r²SCAN's energies, in the same gap, has (+1/−1) unsettled at 0.83 eV.", "At a charge of −1, it has 5 S at 2.44 to 2.78 Å, where La had 9 S at 2.98 to 3.17 Å (of which 4 S are now 3.58 to 4.14 Å away), and lies 1.1 Å off the site. At a charge of +1, it has 5 S at 2.49 to 2.76 Å, where La had 9 S at 2.98 to 3.17 Å (of which 4 S are now 3.58 to 3.92 Å away), and lies 0.9 Å off the site, and one S atom has moved 1.2 Å towards the defect's site, and two S have formed a bond of 2.06 Å.", "Much of the conduction-band bottom lies on La, whose 4f levels r²SCAN misplaces, so the defect's levels are less sure than usual."], "on_the_method": {"known_error": "Only two deep acceptors' levels were checked, which were 0.06 and 0.13 eV deeper than measured."}}, "run_times": {"this_property": ["Our DFT code, r²SCAN single point (20 atoms, 24 k-points): 8 s on 4 vCPUs (AMD EPYC 9R45).", "Our DFT code, HSE06 single point with band energies (20 atoms, 32 k-points, bands at 2 k-points): 3.7 min on 32 vCPUs (Intel Xeon).", "Our DFT code, r²SCAN single point with band energies (20 atoms, 48 k-points, bands at 4 k-points): 32 s on 4 vCPUs (Intel Xeon Platinum 8488C).", "Our DFT code, r²SCAN DFPT Γ-point phonons, permittivity and Born charges with their ground state (20 atoms, 36 k-points, further k-points of its own for the field's response): 98 s on 16 vCPUs (AMD EPYC).", "pydefect, finite-size charge corrections, 19 runs: 2 to 7 s each on 4 vCPUs, summing to 63 s.", "Its runs, timed or not, include those on the perfect crystal, and the semilocal search for the defect's structures."]}}